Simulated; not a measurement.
{"formula": "CaC2", "space_group": "I4/mmm", "property": "point defect", "of": {"defect": "N on C's site"}, "method": {"name": "HSE06 supercell at one k-point, with the atoms held where r²SCAN left them after a search in PBEsol, and corrected for its size", "program": "VASP 6.6.1, with our DFT code for the band gap and the permittivities, and pydefect 0.10.1 for the correction"}, "notes": ["Charges from +1 to −1 were calculated, in a supercell of 48 atoms whose images lie 10.0 Å apart. There, at one mean-value k-point, away from Γ, VASP relaxed nine defect structures with PBEsol, and then, with r²SCAN, the best at each charge that the defect held. A relaxation stops, often at its first step in the second functional, once it is predicted to gain under 4 meV more in the first or 8 meV in the second, and that gain is counted. One that runs out of steps may have up to 50 meV left. The size correction (after Kumagai and Oba) uses a static permittivity of 7.4 to 10.3 by axis.", "Only the nearest neighbours are listed, so longer bonds may be left out.", "The remaining notes are on the crystal's structure and ground state.", "The gap in r²SCAN is typically 20 to 30% too narrow, by our tests."], "caution": "Some of these results are doubtful; see the notes after them.", "structure": {"cell": {"a": 3.866, "c": 6.393}, "sites": [["Ca", "2a", 0, 0, 0], ["C", "4e", 0, 0, 0.4021]], "relaxed_in": "r²SCAN", "starting_structure": "a calculated one from the Materials Project"}, "values": {"host_band_gap_eV": 2.61, "stable_charges": [1, 0], "transition_levels": [{"charges": "+1/0", "above_valence_band_eV": 2.54, "below_conduction_band_eV": 0.07, "kind": "shallow donor"}]}, "ground_state": {"method": "r²SCAN", "program": "our DFT code", "energy_above_hull_meV_per_atom": 94, "magnetic_order": "none"}, "notes_on_the_results": {"notes": ["VASP then ran HSE06 on two of the defect's structures and on the perfect cell, with the atoms held. Those are the states that were stable in r²SCAN or might become so, and the hybrid hasn't tested any other charge. The valence-band top is the perfect cell's highest level, moved by r²SCAN's step from its k-point to the true top, and the gap of 2.6 eV is HSE06's by our DFT code.", "As the Fermi level rises through the gap, the defect's charge goes from +1 to 0. (+1/0) is shallow: no deeper state of its electron was found, and a hydrogen-like model with a calculated band mass of 0.45 free-electron masses binds it by roughly 0.072 eV. No negative state was found to be stable in the gap.", "Counting from the valence-band top, the study from r²SCAN's energies, in the same gap, has (+1/0) shallow, about 0.072 eV from the conduction-band bottom by a hydrogen-like model.", "At a charge of +1, it has 1 C at 1.18 Å, where C had 1 C at 1.25 Å.", "In HSE06 some of the charge is in a band at a charge of 0, so that state is left out.", "At a charge of −1 the extra electrons spread widely from each of the search's usual starting structures that settled in PBEsol, whose conduction band lies too low. So three distorted starting structures were relaxed again at a k-point where that band lies 0.73 eV higher. None gave a settled structure with those electrons localised in the gap. A DX centre isn't ruled out.", "These further numbers aren't settled. A state at a charge of 0 isn't counted, since some of the charge is in a band. If it is counted, then by HSE06's own states, at +1 and 0, (+1/0) lies 0.14 eV below the conduction-band bottom. The energy of so spread an electron depends on the cell. At its one k-point, the perfect crystal's lowest empty level lies 0.21 eV above the conduction-band bottom, and the electron gains up to 0.17 eV by exchange with itself.", "A shallow level's depth isn't the hybrid's own, since the model takes its mass and permittivity from the study in r²SCAN. HSE06 often makes so wide a gap too narrow, by a few tenths of an eV or, in the widest, by over 2 eV, so levels may lie further from one edge or both than is given, and one just inside the true gap may be missed.", "Another form of this crystal is 4 meV per atom lower, so this one may be unstable to a distortion that this supercell can't hold."], "on_the_method": {"known_error": "Twenty donors' levels were 0.13 eV from measured ones on average, but the eight deeper than 0.1 eV were 0.3 off and the worst 1.2."}}, "run_times": {"this_property": ["Our DFT code, r²SCAN single point (3 atoms, 200 k-points): 4 s on 4 vCPUs (AMD EPYC).", "Our DFT code, HSE06 single point with band energies (3 atoms, 6×6×6 k-mesh, bands at 3 k-points): 11 s on 16 vCPUs (AMD EPYC).", "Our DFT code, r²SCAN single point with band energies (3 atoms, 432 k-points, bands at 4 k-points): 4 s on 4 vCPUs (AMD EPYC).", "Our DFT code, r²SCAN DFPT Γ-point phonons, permittivity and Born charges with their ground state (3 atoms, 7×7×7 k-mesh, further k-points of its own for the field's response): 14 s on 4 vCPUs (AMD EPYC).", "pydefect, finite-size charge corrections, 9 runs: 2 to 3 s each on 4 vCPUs (AMD EPYC), summing to 26 s.", "Its runs, timed or not, include those on the perfect crystal, and the semilocal search for the defect's structures."]}}